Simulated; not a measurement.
{"formula": "YAuIn2", "space_group": "Cmcm", "property": "Bader charges", "method": {"name": "r²SCAN, with Bader's analysis of the density", "program": "our DFT code", "known_error": "In our tests on over 100 crystals, our DFT code's and VASP's mean charges of an element differed by 0.01 e in the median, and by about 0.3 e at most, in perchlorates, where our DFT code's match a calculation with all the electrons."}, "notes": ["A Bader charge is not an oxidation state: in a salt it's usually smaller, and in an alloy it also counts how the atoms share the space.", "Our own script averages the atoms' charges, and gives any maximum of the density on a bond between two like atoms of a non-metal or metalloid to those atoms.", "Electrons between the atoms, as in an electride, count as an atom's unless the density has a maximum there.", "The values leave out spin–orbit coupling."], "caution": "The crystal's structure or ground state is in some doubt; see the notes after the results.", "values": {"mean_charges_e": {"Y": 1.64, "Au": -1.44, "In": -0.1}, "mean_basin_volumes_Å3": {"Y": 17.4, "Au": 27.1, "In": 23.5}}, "structure": {"cell": {"a": 4.555, "b": 10.878, "c": 7.39}, "sites": [["Y", "4c", 0, 0.078, 0.25], ["Au", "4c", 0, 0.7915, 0.25], ["In", "8f", 0, 0.3705, 0.0479]], "relaxed_in": "r²SCAN", "starting_structure": "a guess, made by putting other elements into a known structure and scaling its cell"}, "ground_state": {"method": "r²SCAN", "program": "our DFT code", "energy_above_hull_meV_per_atom": 47, "magnetic_order": "none"}, "notes_on_the_results": {"notes": ["The remaining notes are on the crystal's structure and ground state.", "Another structure of this formula, one from Alexandria in space group I4/mmm, lies 12 meV per atom below the crystal."]}, "run_times": {"this_property": ["Our DFT code, r²SCAN single point with Bader charges (8 atoms, 540 k-points): 43 s on 4 vCPUs (Intel Xeon)."]}}